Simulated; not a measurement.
{"material": "amorphous SiO₂/largely crystalline HfO₂ with an oxide layer of B, at 10.9×10¹⁴ cations/cm²", "family": "thinner and thicker dipole layers between amorphous silica and largely crystalline hafnia", "design": {"dopant": "B", "codopant": null, "share": 50, "cations": 12}, "added_cations_1e14_per_cm2": {"B": 10.88}, "method": "Learned potentials made this structure. NEP89 quenched the two films, and PET-MAD relaxed them, and then, with every mass set to 25 u, melted the middle of the stack at 5000 K, held it at 3200 K for 4.5 ps, cooled it to 1400 K in 9 ps and then to 100 K, and relaxed it. r²SCAN at 500 eV (PAW, Γ point, dipole correction) then relaxed it for up to 12 steps, towards 0.12 eV/Å. Atoms tagged 0 stayed where the potentials put them, and those tagged 2 moved as one body. The undoped stacks' and crystalline oxides' values were calculated beforehand in the DFT code, with the same PAW files. A threshold shift is the vacuum step of a blank, which is the same stack with a layer of HfO₂, less this stack's. The blank's layer has as many cations as this one. What HSE06 adds to the blank is taken from a blank with eight. No cell was tested for whether bonds still join the silica to the hafnia.", "check_against_measurements": "At this dose the method failed its check. With La, Al and Y, mean shifts from the blank were 0.37 V off, where predicting no shift gives 0.29, though the three came out in the measured order. From the stack with no layer, which wasn't the check's zero, they were 0.20 V off. The measured values were interpolated or scaled from other doses, and the other elements and quantities are unchecked at this one. No measured shift was compared for B.", "limits": "There is no silicon channel, gate metal or fixed charge, and the layer was put at the interface by hand. The potentials have no explicit long-range electrostatics. PET-MAD's energies favour large dipoles more than r²SCAN's do, so it probably exaggerates differences between layers. The slab's free faces can set its gap. The melt's height is fixed by an assumed volume for each oxide, which the added thickness mostly repeats.", "note": "This is one small glass. Its step scatters from glass to glass by 0.6 to 1.2 V, depending on the layer, so only the mean of many is a prediction. A state's shares are as the DFT code divides it among the atoms, and another division would give other shares.", "zero_of_the_shifts": "The blank only adds HfO₂ to HfO₂, which should shift nothing, yet its vacuum step lies 0.41 ± 0.05 V from that of the stack with no layer, for an unknown cause. So the zero of these shifts is unsure by about that much, and those from the blank were mostly more negative than the measured ones. This layer's mean shift is negative from the blank and positive from the stack with no layer, so the calculation doesn't show which way it moves a threshold.", "threshold_shift_of_all_cells_V": {"mean": -0.184, "standard_error": 0.105, "cells": 127, "mean_from_the_stack_with_no_layer": 0.22}, "r2SCAN": {"vacuum_step_hafnia_less_silica_eV": -0.066, "slab_gap_eV": 4.067, "highest_filled_state_shares": {"O": 0.95, "Si": 0.0, "Hf": 0.05, "B": 0.0}, "lowest_empty_state_shares": {"O": 0.35, "Si": 0.0, "Hf": 0.61, "B": 0.04}, "threshold_shift_V": -1.273, "largest_force_left_eV_per_angstrom": 0.101, "dopants": {"B": {"effective_coordination_number": 2.96, "oxygen_bond_angstrom": 1.367, "share_of_its_oxygens_on_Si": 0.23, "share_of_its_oxygens_on_Hf": 0.6}}, "Si_O_Si_bridges": 44, "oxygens_on_one_Si": 8, "O_O_bonds": 0}, "structure_from_the_learned_potentials": {"cell_angstrom": [10.5, 10.5, 30.0], "elements": "O O O O O O O O O O Si O O Si O Si O Si Si Si O O Si O Si Si O O O O O O O O O Si Si Si Si O O O O Si Si Si Si O O O O O O Si O Si Si Si O Si Si O O O Si O O O O O O O Hf O O Hf O O O Hf Hf O Hf O Hf Hf Hf Hf O Hf O O Hf O O O Hf Hf Hf O O O O O O O O O O O O Hf Hf O Hf Hf O O O Hf O O Hf O O O O O Hf O O O O O O Hf O O Hf O O O O Hf B B O O B O B O O B O O O B B B O O O O O O B B B O B O O O", "tags": "000000101001100110010111001110000001011111110011010100101011101010111111111211222211112211212122112222211112221211221211111121212122122122112222111111111111111111111111111111", "positions_angstrom": [[5.554, 1.892, 6.378], [6.562, 4.452, 5.869], [10.26, 9.547, 7.815], [0.335, 1.472, 8.934], [4.855, 10.169, 7.742], [3.696, 0.195, 5.401], [8.124, 6.842, 11.824], [0.95, 10.071, 5.488], [9.844, 8.567, 12.311], [6.982, 8.707, 7.843], [5.445, 3.518, 6.672], [4.901, 9.416, 13.054], [6.048, 1.426, 9.772], [2.313, 3.588, 6.305], [0.058, 5.784, 8.081], [3.637, 6.891, 9.855], [2.617, 9.299, 15.108], [0.138, 5.9, 6.466], [1.889, 1.726, 8.537], [4.344, 8.017, 12.442], [4.656, 7.613, 8.647], [2.194, 6.517, 9.197], [9.716, 7.005, 12.026], [8.192, 3.882, 9.656], [2.177, 0.62, 5.862], [10.296, 10.442, 9.144], [6.348, 5.606, 10.3], [4.269, 0.426, 11.397], [9.521, 2.157, 11.004], [8.821, 9.131, 5.784], [3.919, 3.954, 6.214], [5.776, 3.847, 8.262], [0.394, 7.495, 6.116], [2.238, 0.575, 7.47], [6.264, 9.827, 5.602], [7.16, 0.246, 10.17], [7.304, 8.705, 6.23], [4.526, 1.671, 10.4], [0.74, 5.815, 9.517], [2.205, 3.656, 12.323], [8.621, 0.113, 9.433], [0.008, 6.714, 10.642], [3.692, 8.082, 10.953], [3.68, 4.242, 11.846], [7.601, 5.665, 6.312], [6.919, 4.729, 9.066], [8.845, 1.348, 12.217], [5.581, 7.0, 12.432], [7.612, 5.646, 7.934], [3.727, 5.505, 10.806], [9.173, 5.46, 5.865], [8.288, 2.394, 13.359], [2.057, 3.175, 7.853], [10.387, 9.056, 6.272], [0.562, 9.92, 10.48], [5.102, 0.3, 6.258], [6.726, 6.067, 11.819], [5.566, 8.991, 8.608], [0.428, 4.275, 10.032], [0.365, 9.761, 12.105], [9.511, 3.708, 10.589], [7.103, 7.134, 5.775], [4.359, 4.684, 13.248], [1.957, 2.213, 5.439], [8.245, 4.069, 13.24], [1.336, 4.87, 5.955], [6.195, 9.428, 10.047], [6.874, 4.765, 12.794], [4.578, 3.1, 11.144], [10.387, 6.293, 13.32], [3.135, 1.654, 9.566], [7.554, 0.499, 11.74], [2.126, 4.432, 16.264], [6.052, 4.065, 19.387], [8.307, 7.244, 20.859], [1.361, 7.26, 23.066], [0.386, 4.28, 19.162], [0.157, 3.471, 16.903], [8.361, 5.894, 24.542], [10.112, 4.595, 24.171], [4.864, 2.011, 23.069], [4.864, 5.892, 24.538], [10.082, 5.633, 20.377], [6.529, 1.764, 18.661], [10.276, 0.82, 20.366], [8.342, 8.166, 19.069], [6.61, 9.844, 24.168], [6.614, 4.598, 24.169], [9.791, 9.527, 19.466], [6.457, 0.761, 20.55], [6.61, 8.371, 22.776], [8.401, 4.679, 20.553], [1.36, 2.009, 23.07], [10.288, 1.978, 18.749], [1.36, 8.7, 24.591], [8.359, 0.642, 24.546], [5.042, 8.338, 19.48], [6.443, 0.192, 17.271], [10.109, 9.846, 24.169], [3.112, 3.121, 22.785], [10.112, 3.121, 22.783], [8.358, 8.701, 24.588], [4.865, 3.451, 24.595], [1.114, 7.06, 20.826], [0.006, 7.844, 15.097], [3.156, 8.128, 18.789], [5.075, 6.989, 20.911], [4.858, 0.642, 24.541], [10.112, 8.371, 22.779], [3.111, 8.372, 22.779], [4.979, 9.387, 17.463], [8.361, 7.259, 23.064], [1.114, 8.292, 19.293], [10.33, 9.91, 16.168], [4.86, 7.26, 23.064], [3.112, 4.595, 24.171], [1.424, 1.894, 20.972], [1.362, 5.89, 24.539], [4.846, 7.25, 15.779], [6.692, 5.647, 20.431], [5.539, 3.085, 14.695], [8.358, 1.413, 20.9], [9.675, 2.758, 15.317], [2.492, 3.133, 17.702], [8.362, 3.452, 24.596], [6.628, 7.027, 18.826], [10.109, 5.842, 22.583], [1.752, 9.577, 12.897], [8.362, 2.009, 23.071], [6.859, 9.672, 19.311], [1.361, 3.449, 24.599], [3.104, 0.593, 22.584], [4.808, 3.005, 17.69], [3.111, 5.844, 22.585], [10.107, 0.593, 22.586], [3.117, 0.798, 20.492], [4.861, 8.7, 24.592], [6.608, 0.594, 22.585], [3.384, 8.352, 16.697], [1.588, 9.995, 20.199], [1.358, 0.641, 24.543], [6.613, 5.843, 22.581], [6.614, 3.122, 22.782], [3.11, 9.847, 24.169], [0.377, 8.642, 16.134], [4.221, 6.112, 16.033], [4.778, 1.267, 13.486], [3.082, 6.212, 16.845], [2.457, 8.859, 13.843], [1.258, 8.322, 17.137], [4.727, 4.14, 14.428], [9.94, 6.97, 18.769], [2.586, 3.325, 14.682], [0.25, 6.566, 14.611], [0.489, 2.839, 13.861], [5.878, 0.928, 15.581], [8.719, 1.139, 16.113], [4.674, 0.194, 12.665], [0.149, 3.217, 18.349], [1.762, 3.273, 13.585], [4.365, 4.829, 15.603], [10.048, 0.476, 12.818], [9.256, 4.444, 12.022], [4.708, 9.921, 20.603], [3.094, 7.679, 13.445], [8.654, 4.358, 14.771], [5.816, 3.01, 18.612], [3.589, 2.42, 17.992], [9.084, 10.355, 16.421], [8.127, 9.544, 17.034], [5.403, 1.727, 14.596], [3.523, 1.199, 18.574], [0.843, 5.621, 15.349], [4.867, 1.929, 20.96]]}, "structure_after_r2SCAN": {"cell_angstrom": [10.5, 10.5, 30.0], "elements": "O O O O O O O O O O Si O O Si O Si O Si Si Si O O Si O Si Si O O O O O O O O O Si Si Si Si O O O O Si Si Si Si O O O O O O Si O Si Si Si O Si Si O O O Si O O O O O O O Hf O O Hf O O O Hf Hf O Hf O Hf Hf Hf Hf O Hf O O Hf O O O Hf Hf Hf O O O O O O O O O O O O Hf Hf O Hf Hf O O O Hf O O Hf O O O O O Hf O O O O O O Hf O O Hf O O O O Hf B B O O B O B O O B O O O B B B O O O O O O B B B O B O O O", "tags": "000000101001100110010111001110000001011111110011010100101011101010111111111211222211112211212122112222211112221211221211111121212122122122112222111111111111111111111111111111", "positions_angstrom": [[5.554, 1.892, 6.378], [6.562, 4.452, 5.869], [10.26, 9.547, 7.815], [0.335, 1.472, 8.934], [4.855, 10.169, 7.742], [3.696, 0.195, 5.401], [8.152, 6.923, 11.757], [0.95, 10.071, 5.488], [9.81, 8.708, 12.262], [6.982, 8.707, 7.843], [5.445, 3.518, 6.672], [5.058, 9.508, 12.991], [6.067, 1.436, 9.733], [2.313, 3.588, 6.305], [0.058, 5.784, 8.081], [3.619, 6.964, 9.843], [2.908, 9.618, 14.976], [0.138, 5.9, 6.466], [1.889, 1.726, 8.537], [4.426, 8.126, 12.411], [4.656, 7.613, 8.647], [2.165, 6.627, 9.19], [9.725, 7.136, 12.021], [8.207, 3.922, 9.672], [2.177, 0.62, 5.862], [10.296, 10.442, 9.144], [6.364, 5.611, 10.306], [4.305, 0.546, 11.44], [9.532, 2.226, 10.997], [8.821, 9.131, 5.784], [3.919, 3.954, 6.214], [5.776, 3.847, 8.262], [0.394, 7.495, 6.116], [2.238, 0.575, 7.47], [6.264, 9.827, 5.602], [7.175, 0.267, 10.164], [7.304, 8.705, 6.23], [4.551, 1.712, 10.362], [0.736, 5.888, 9.522], [2.283, 3.713, 12.261], [8.63, 0.119, 9.425], [0.031, 6.795, 10.654], [3.721, 8.153, 10.939], [3.733, 4.303, 11.75], [7.601, 5.665, 6.312], [6.919, 4.729, 9.066], [8.853, 1.428, 12.217], [5.623, 7.071, 12.384], [7.612, 5.646, 7.934], [3.728, 5.566, 10.724], [9.173, 5.46, 5.865], [8.29, 2.483, 13.334], [2.057, 3.175, 7.853], [10.387, 9.056, 6.272], [0.596, 9.963, 10.469], [5.102, 0.3, 6.258], [6.77, 6.124, 11.804], [5.566, 8.991, 8.608], [0.448, 4.346, 10.042], [0.386, 9.863, 12.1], [9.533, 3.779, 10.606], [7.103, 7.134, 5.775], [4.458, 4.768, 13.105], [1.957, 2.213, 5.439], [8.318, 4.142, 13.264], [1.336, 4.87, 5.955], [6.201, 9.447, 10.041], [6.963, 4.878, 12.837], [4.623, 3.182, 11.012], [10.376, 6.522, 13.37], [3.145, 1.646, 9.552], [7.576, 0.557, 11.723], [2.339, 4.835, 16.201], [6.607, 4.428, 19.355], [8.832, 7.63, 20.781], [1.887, 7.662, 22.995], [0.812, 4.634, 19.093], [0.466, 3.772, 16.878], [8.886, 6.296, 24.47], [10.637, 4.997, 24.099], [5.389, 2.413, 22.998], [5.389, 6.293, 24.467], [10.58, 6.032, 20.327], [6.93, 2.136, 18.537], [10.791, 1.163, 20.338], [8.855, 8.526, 18.963], [7.135, 10.245, 24.097], [7.139, 5.0, 24.098], [10.29, 9.887, 19.411], [6.973, 1.157, 20.466], [7.135, 8.773, 22.705], [8.912, 5.082, 20.522], [1.886, 2.411, 22.999], [10.738, 2.305, 18.715], [1.885, 9.102, 24.52], [8.885, 1.044, 24.474], [5.538, 8.713, 19.376], [6.958, 0.521, 17.195], [10.635, 10.247, 24.098], [3.638, 3.522, 22.713], [10.637, 3.523, 22.711], [8.884, 9.102, 24.517], [5.39, 3.853, 24.524], [1.626, 7.455, 20.755], [0.412, 8.175, 15.025], [3.641, 8.464, 18.66], [5.59, 7.402, 20.833], [5.383, 1.044, 24.469], [10.637, 8.772, 22.708], [3.637, 8.774, 22.707], [5.456, 9.735, 17.347], [8.886, 7.661, 22.992], [1.613, 8.674, 19.225], [10.72, 10.298, 15.976], [5.386, 7.661, 22.993], [3.638, 4.997, 24.1], [1.93, 2.273, 20.899], [1.887, 6.292, 24.468], [5.179, 7.57, 15.655], [7.203, 6.042, 20.373], [5.556, 3.272, 14.708], [8.87, 1.79, 20.824], [9.928, 2.997, 15.391], [2.901, 3.613, 17.61], [8.888, 3.854, 24.524], [7.137, 7.404, 18.756], [10.634, 6.244, 22.512], [1.783, 9.677, 12.86], [8.887, 2.41, 22.999], [7.37, 10.068, 19.205], [1.886, 3.851, 24.527], [3.629, 0.995, 22.513], [5.212, 3.532, 17.709], [3.637, 6.246, 22.513], [10.632, 0.995, 22.514], [3.626, 1.197, 20.421], [5.386, 9.101, 24.521], [7.134, 0.995, 22.513], [3.805, 8.765, 16.593], [2.113, 10.369, 20.125], [1.884, 1.042, 24.472], [7.138, 6.245, 22.51], [7.139, 3.524, 22.71], [3.635, 10.248, 24.098], [0.81, 9.035, 16.02], [4.442, 6.482, 15.836], [5.023, 1.377, 13.472], [3.283, 6.666, 16.602], [2.583, 9.056, 13.796], [1.667, 8.797, 17.06], [4.806, 4.334, 14.336], [10.457, 7.335, 18.688], [2.667, 3.658, 14.637], [0.389, 6.85, 14.606], [0.612, 2.941, 13.845], [6.25, 1.198, 15.52], [8.965, 1.371, 16.183], [4.831, 0.306, 12.666], [0.546, 3.553, 18.326], [1.86, 3.438, 13.556], [4.517, 5.188, 15.414], [10.076, 0.581, 12.812], [9.326, 4.525, 12.043], [5.21, 10.31, 20.473], [3.184, 7.836, 13.436], [8.77, 4.443, 14.78], [6.266, 3.412, 18.565], [4.003, 2.911, 17.939], [9.471, 10.592, 16.361], [8.595, 9.707, 16.957], [5.619, 1.913, 14.567], [3.924, 1.681, 18.502], [0.864, 5.861, 15.365], [5.388, 2.314, 20.882]]}, "run_times": ["melt and quench of 2 cells with the learned potential PET-MAD, 64 runs (174 atoms): 2,327 to 4,877 s each on 4 vCPUs (AMD EPYC, Intel Xeon).", "r²SCAN relaxation, 128 runs (174 atoms): 106 to 581 s each on 16 vCPUs (AMD EPYC, Intel Xeon).", "HSE06 single point, 4 runs (174 atoms): 406 to 969 s each on 16 vCPUs (AMD EPYC, Intel Xeon)."]}